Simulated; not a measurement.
{"material": "P-42₁c Pd₄Se(100) on P6₃/mmc Zr₃Al₃C₅(0001)", "family": "joints between two conductors", "design": {"substrate": "Zr3Al3C5", "film": "Pd4Se", "fit": 1}, "method": "One abrupt interface between two stoichiometric slabs in vacuum, at 0 K, with the film strained to the substrate. Indices are on the axes of each space group's standard setting. Each crystal was relaxed beforehand in r²SCAN+rVV10 in VASP. The learned potential PET-MAD ranked its faces and endings, and with D3 chose the arrangement, and but for magnetic metals and some other magnets set the film's thinning and inner displacements and each slab's far face, which DFT holds as they are. r²SCAN+rVV10 in our DFT code (PAW, 480 eV, dipole correction) relaxed up to 6 Å on each side of the interface, and the same atoms of each slab alone, for up to three pairs of endings. The values are those of the pair with the highest work of separation less the cost of its two cuts, which is the potential's less what the bare slabs gain in DFT.", "check_against_measurements": {"summary": "The works were compared with published values for 30 pairs. The 6 pairs of solid elements, whose values rest on estimated surface energies, were 0.27 J/m² off (root mean square), but the 24 of a metal on a carbide, nitride or boride, mostly measured as liquid drops and then raised by 28% (the median by which the solid metals' calculated surface energies exceed their liquids' measured surface tensions), were 1.3 J/m² too high on average, and their differences hardly beat predicting none (1.15 against 1.26 J/m²). The work functions of 41 faces, nearly all of elements, were 0.31 eV off, and 0.11 eV too low on average. Works between other compounds, and the distance, are unchecked. About a fifth of the library was added after this comparison: most of its magnets, ordered alloys and semimetals, every crystal of over 24 atoms, and those with Pr, Nd or a noble gas.", "properties": {"work of separation": {"bar": "missed, with an error in a change of 1.18 J/m², against a bar of 0.45 and 1.44 for predicting no change", "least_change_taken_as_resolved": "1.45 J/m²"}, "contact potential": {"bar": "missed, with an error in a change of 0.41 eV, against a bar of 0.30 and 0.82 for predicting no change", "least_change_taken_as_resolved": "0.45 eV"}}}, "warnings": ["Nothing tests how far the two crystals would react in time, or whether this interface could be grown. Other faces, endings or oxygen contents can give very different values."], "caution": "Some of these results are doubtful; see the notes after them.", "substrate": {"formula": "Zr3Al3C5", "space_group": "P6_3/mmc", "lattice_lengths_A": [3.344, 3.344, 27.586], "face": "(0001)", "cells_in_the_ending": 1, "outer_planes_before_relaxing": "Al, C at 0.7 Å, Zr at 2.3 Å", "on_the_relaxed_bare_face": "each element's outermost atom lies at a depth of 0.0 Å for Al, 0.5 Å for C and 2.2 Å for Zr", "bare_work_function_eV": 2.8}, "film": {"formula": "Pd4Se", "space_group": "P-42_1c", "lattice_lengths_A": [5.255, 5.255, 5.677], "face": "(100)", "cells_in_the_ending": 1, "outer_planes_before_relaxing": "Pd, Pd₂ at 0.6 Å, Pd at 1.3 Å, Se at 2.0 Å", "on_the_relaxed_bare_face": "each element's outermost atom lies at a depth of 0.0 Å for Pd and 1.4 Å for Se", "note": "The lattice lengths are the unstrained crystal's, and the bare levels the strained film's.", "bare_work_function_eV": 4.73}, "fit": "2 cells of Pd₄Se(100) on 6 of Zr₃Al₃C₅(0001), with [001] along [1-100], in 58.1 Å² and 116 atoms; the film is strained by +2.0% and −4.5% in the plane and +1.7% along its normal", "values": {"work_of_separation_J_per_m2": 3.92, "shortest_distance_across_A": 2.31, "contact_potential_eV": 1.94}, "standard_errors": {}, "definitions": {"work_of_separation_J_per_m2": "The energy to part the interface into two relaxed slabs, with the film still strained.", "shortest_distance_across_A": "The shortest distance between an atom of the substrate and one of the film.", "contact_potential_eV": "The film's work function less the substrate's, on the bare faces that join."}, "search": ["the learned potential PET-MAD, with D3's dispersion, relaxed 64 placings of 4 pairs of endings, and has a work of separation of 3.95 J/m² for this one", "Zr₃Al₃C₅ ends, before relaxing and in one cell of its face, in Al, C at 0.7 Å, Zr at 2.3 Å", "Pd₄Se ends, before relaxing and in one cell of its face, in Pd, Pd₂ at 0.6 Å, Pd at 1.3 Å, Se at 2.0 Å"], "other_endings": ["in the same DFT with Pd₄Se ending in Se, Pd at 0.7 Å, Pd₂ at 1.3 Å, Pd at 2.0 Å, which ranks 1.25 J/m² behind: contact potential +2.34 eV and work of separation 2.66 J/m², with a bare work function of 5.14 eV for Pd₄Se and Pd–C nearest across (its joined cell's furthest atom, of Pd, moved 1.47 Å; less sure, for a rearranged joined cell)", "in the same DFT with Zr₃Al₃C₅ ending in AlC, Al at 2.0 Å, C at 2.7 Å, which ranks 1.55 J/m² behind: contact potential +0.27 eV and work of separation 2.39 J/m², with a bare work function of 4.46 eV for Zr₃Al₃C₅ and Pd–C nearest across (its joined cell's furthest atom, of Pd, moved 1.02 Å; less sure, for a rearranged bare slab)"], "bonding": "shortest distance across 2.31 Å (Pd–C, the film's atom first); contacts within 1.17 times their covalent radii and 0.7 Å of both atoms' shortest: Pd–C 3.4 per nm² at 2.31–2.33 Å, Pd–Al 29.3 per nm² at 2.37–2.98 Å", "structure": {"cell_A": [[0.0, 5.792, 0.0], [-10.033, 0.0, 0.0], [0.0, 0.0, 40.32]], "symbols": "Al C Al C Zr C Zr C Zr C Al Al C Al C Zr C Zr C Zr C Al Al C Al C Zr C Zr C Zr C Al Al C Al C Zr C Zr C Zr C Al Al C Al C Zr C Zr C Zr C Al Al C Al C Zr C Zr C Zr C Al Se Pd Pd Pd Pd Se Pd Pd Pd Pd Se Pd Pd Pd Pd Se Pd Pd Pd Pd Se Pd Pd Pd Pd Se Pd Pd Pd Pd Se Pd Pd Pd Pd Se Pd Pd Pd Pd Se Pd Pd Pd Pd Se Pd Pd Pd Pd", "substrate_atoms": 66, "positions_from_the_learned_potential_A": [[-6.69, 5.79, 7.08], [-5.02, 0.96, 7.28], [-5.01, 0.97, 9.24], [-6.69, 0.0, 10.13], [-6.69, 1.93, 11.55], [-5.02, 0.97, 12.8], [-6.69, 0.0, 14.21], [-6.7, 1.93, 15.59], [-5.01, 0.96, 16.87], [-6.66, 5.79, 18.42], [-6.63, 2.02, 19.08], [-8.36, 2.89, 7.08], [-6.69, 3.86, 7.28], [-6.69, 3.86, 9.24], [-8.36, 2.9, 10.13], [-8.36, 4.83, 11.55], [-6.69, 3.86, 12.8], [-8.36, 2.9, 14.22], [-8.37, 4.84, 15.6], [-6.68, 3.88, 16.88], [-8.38, 2.91, 18.42], [-8.35, 4.81, 19.3], [-3.35, 5.79, 7.08], [-1.68, 0.96, 7.28], [-1.67, 0.97, 9.24], [-3.34, 0.0, 10.13], [-3.34, 1.93, 11.55], [-1.67, 0.97, 12.8], [-3.34, 5.79, 14.19], [-3.34, 1.92, 15.56], [-1.7, 0.95, 16.86], [-3.35, 0.01, 18.29], [-3.37, 1.92, 19.15], [-5.02, 2.89, 7.08], [-3.35, 3.86, 7.28], [-3.34, 3.86, 9.24], [-5.02, 2.9, 10.13], [-5.02, 4.83, 11.55], [-3.34, 3.86, 12.8], [-5.02, 2.89, 14.2], [-5.03, 4.82, 15.56], [-3.36, 3.85, 16.84], [-4.99, 2.91, 18.25], [-4.88, 4.76, 19.19], [-0.0, 5.79, 7.08], [-8.36, 0.96, 7.28], [-8.36, 0.97, 9.24], [-10.03, 0.0, 10.13], [-0.0, 1.93, 11.55], [-8.36, 0.97, 12.8], [-10.03, 0.0, 14.21], [-10.02, 1.93, 15.6], [-8.36, 0.96, 16.9], [-0.02, 5.76, 18.43], [-0.06, 1.94, 19.07], [-1.68, 2.89, 7.08], [-0.0, 3.86, 7.28], [-10.03, 3.86, 9.24], [-1.67, 2.9, 10.13], [-1.67, 4.83, 11.55], [-0.0, 3.86, 12.8], [-1.66, 2.89, 14.2], [-1.66, 4.83, 15.57], [-0.0, 3.88, 16.89], [-1.71, 2.89, 18.36], [-1.82, 4.79, 19.15], [-2.13, 0.9, 33.24], [-3.39, 4.76, 32.38], [-3.99, 1.78, 31.96], [-1.52, 2.82, 31.79], [-0.92, 5.75, 31.36], [-9.7, 3.76, 30.59], [-3.26, 5.78, 29.82], [-2.8, 2.92, 29.27], [-0.28, 1.77, 29.15], [-0.78, 4.71, 28.61], [-2.14, 0.9, 27.89], [-3.47, 4.7, 27.19], [-4.0, 1.8, 26.64], [-1.49, 2.9, 26.46], [-0.96, 0.03, 25.9], [-9.71, 3.76, 25.21], [-3.25, 5.79, 24.47], [-2.68, 2.83, 23.9], [-0.03, 1.9, 23.28], [-0.75, 4.63, 23.19], [-2.04, 0.78, 22.51], [-3.54, 4.66, 21.43], [-3.98, 1.71, 21.47], [-1.43, 2.95, 20.88], [-0.37, 0.1, 20.72], [-7.15, 0.9, 33.24], [-8.41, 4.76, 32.38], [-9.0, 1.78, 31.96], [-6.53, 2.82, 31.79], [-5.94, 5.75, 31.36], [-4.68, 3.76, 30.59], [-8.28, 5.78, 29.82], [-7.82, 2.92, 29.27], [-5.29, 1.77, 29.15], [-5.8, 4.71, 28.61], [-7.15, 0.9, 27.89], [-8.49, 4.7, 27.19], [-9.01, 1.8, 26.64], [-6.5, 2.9, 26.46], [-5.97, 5.76, 25.95], [-4.57, 3.81, 25.17], [-8.39, 0.03, 24.64], [-7.69, 3.15, 24.05], [-5.3, 1.85, 23.88], [-5.69, 4.95, 23.26], [-7.38, 1.09, 22.77], [-8.34, 4.71, 21.9], [-8.48, 2.28, 20.85], [-5.96, 3.33, 21.11], [-6.33, 0.26, 20.69]], "relaxed_positions_A": [[-6.69, 5.79, 7.08], [-5.02, 0.96, 7.28], [-5.01, 0.97, 9.24], [-6.69, 0.0, 10.13], [-6.69, 1.93, 11.55], [-5.02, 0.97, 12.8], [-6.69, 0.01, 14.21], [-6.7, 1.93, 15.58], [-5.02, 0.96, 16.88], [-6.67, 5.8, 18.41], [-6.7, 2.06, 19.12], [-8.36, 2.89, 7.08], [-6.69, 3.86, 7.28], [-6.69, 3.86, 9.24], [-8.36, 2.9, 10.13], [-8.36, 4.83, 11.55], [-6.69, 3.86, 12.8], [-8.36, 2.9, 14.2], [-8.37, 4.84, 15.58], [-6.69, 3.88, 16.87], [-8.38, 2.93, 18.31], [-8.35, 4.79, 19.3], [-3.35, 5.79, 7.08], [-1.68, 0.96, 7.28], [-1.67, 0.97, 9.24], [-3.34, 0.0, 10.13], [-3.34, 1.93, 11.55], [-1.67, 0.97, 12.8], [-3.35, 5.79, 14.19], [-3.34, 1.92, 15.56], [-1.68, 0.95, 16.88], [-3.36, -0.01, 18.27], [-3.37, 1.92, 19.16], [-5.02, 2.89, 7.08], [-3.35, 3.86, 7.28], [-3.34, 3.86, 9.24], [-5.02, 2.9, 10.13], [-5.02, 4.83, 11.55], [-3.34, 3.86, 12.8], [-5.02, 2.89, 14.19], [-5.02, 4.83, 15.55], [-3.36, 3.85, 16.83], [-5.0, 2.89, 18.23], [-4.89, 4.72, 19.2], [-0.0, 5.79, 7.08], [-8.36, 0.96, 7.28], [-8.36, 0.97, 9.24], [-10.03, 0.0, 10.13], [0.0, 1.93, 11.55], [-8.36, 0.97, 12.8], [-10.03, 0.0, 14.21], [-10.03, 1.93, 15.59], [-8.36, 0.98, 16.89], [-0.02, 5.78, 18.43], [-0.01, 1.98, 19.14], [-1.68, 2.89, 7.08], [-0.0, 3.86, 7.28], [-10.03, 3.86, 9.24], [-1.67, 2.9, 10.13], [-1.67, 4.83, 11.55], [0.0, 3.86, 12.8], [-1.67, 2.89, 14.2], [-1.67, 4.83, 15.56], [0.0, 3.87, 16.88], [-1.7, 2.88, 18.31], [-1.85, 4.73, 19.17], [-2.07, 0.91, 33.28], [-3.33, 4.77, 32.42], [-3.92, 1.8, 32.0], [-1.45, 2.84, 31.83], [-0.86, 5.77, 31.4], [-9.64, 3.77, 30.62], [-3.2, 5.79, 29.86], [-2.74, 2.93, 29.3], [-0.22, 1.78, 29.19], [-0.72, 4.72, 28.65], [-2.08, 0.91, 27.93], [-3.41, 4.71, 27.22], [-3.94, 1.81, 26.68], [-1.43, 2.92, 26.5], [-0.88, 0.05, 25.94], [-9.63, 3.78, 25.25], [-3.18, 5.81, 24.52], [-2.66, 2.92, 23.93], [-0.13, 1.84, 23.62], [-0.67, 4.67, 23.25], [-2.03, 0.78, 22.51], [-3.54, 4.66, 21.41], [-3.94, 1.83, 21.49], [-1.32, 2.98, 21.05], [-0.45, 0.07, 20.72], [-7.09, 0.91, 33.28], [-8.35, 4.77, 32.42], [-8.94, 1.8, 32.0], [-6.47, 2.84, 31.83], [-5.88, 5.77, 31.4], [-4.62, 3.77, 30.62], [-8.22, 5.79, 29.86], [-7.76, 2.93, 29.3], [-5.23, 1.78, 29.19], [-5.73, 4.72, 28.65], [-7.09, 0.91, 27.93], [-8.43, 4.71, 27.22], [-8.95, 1.81, 26.68], [-6.44, 2.92, 26.5], [-5.91, 5.79, 25.99], [-4.52, 3.84, 25.25], [-8.3, 0.01, 24.66], [-7.66, 3.06, 24.02], [-5.19, 1.85, 23.95], [-5.61, 4.86, 23.3], [-7.14, 0.97, 22.84], [-8.35, 4.71, 21.86], [-8.59, 2.12, 21.21], [-6.06, 3.3, 21.14], [-6.29, 0.28, 20.67]], "largest_force_eV_per_A": 0.038}, "notes_on_the_results": {"warnings": ["Zr₃Al₃C₅ has few states at its Fermi level, which its faces, strain or doping can therefore move, and it's calculated without spin–orbit coupling.", "Alone, the slab of Pd₄Se has rearranged, moving an atom of Pd by 1.2 Å. Its bare levels are that slab's, and the work is measured against it."]}, "run_times": ["structure search with the learned potential PET-MAD and D3 (116 atoms): 207 s on 16 vCPUs (Intel Xeon).", "r²SCAN+rVV10 relaxation of a slab in our DFT code, 7 runs (50 to 116 atoms): 54 to 437 s each on 16 vCPUs (AMD EPYC).", "r²SCAN+rVV10 single point of a slab in our DFT code, 3 runs (116 atoms): 235 to 317 s each on 60 vCPUs (AMD EPYC).", "r²SCAN+rVV10 single point of a slab in our DFT code, 4 runs (50 to 66 atoms): 106 to 157 s each on 16 vCPUs (AMD EPYC, Intel Xeon)."]}